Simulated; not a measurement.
{"formula": "YMnCo", "space_group": "Imma", "property": "Bader charges", "method": {"name": "r²SCAN, with Bader's analysis of the density", "program": "our DFT code", "known_error": "In our tests on over 100 crystals, our DFT code's and VASP's mean charges of an element differed by 0.01 e in the median, and by about 0.3 e at most, in perchlorates, where our DFT code's match a calculation with all the electrons."}, "notes": ["A Bader charge is not an oxidation state: in a salt it's usually smaller, and in an alloy it also counts how the atoms share the space.", "Our own script averages the atoms' charges, and gives any maximum of the density on a bond between two like atoms of a non-metal or metalloid to those atoms.", "Electrons between the atoms, as in an electride, count as an atom's unless the density has a maximum there.", "The remaining notes are on the crystal's structure and ground state.", "r²SCAN puts the magnetic metals Cr, Fe and Co too low in energy beside many of their compounds, so one that has been made can seem unstable, most of all where that element is among its competing phases.", "r²SCAN can give a metal moments that are too large, or that the real one lacks, and can choose the wrong order.", "r²SCAN's large moments on Mn made several metals' volumes over 5% too large in our tests."], "structure": {"cell": {"a": 5.198, "b": 5.528, "c": 7.121}, "sites": [["Y", "4e", 0, 0.25, 0.6157], ["Mn", "4a", 0, 0, 0], ["Co", "4c", 0.25, 0.25, 0.25]], "relaxed_in": "r²SCAN", "starting_structure": "a calculated one from the Materials Project"}, "values": {"mean_charges_e": {"Y": 1.37, "Mn": -0.35, "Co": -1.02}, "mean_basin_volumes_Å3": {"Y": 15.7, "Mn": 17.1, "Co": 18.4}}, "ground_state": {"method": "r²SCAN", "program": "our DFT code", "energy_above_hull_meV_per_atom": 76, "magnetic_order": "ferromagnetic"}, "run_times": {"this_property": ["Our DFT code, r²SCAN single point with Bader charges (6 atoms, 10×10×10 k-mesh, spin-polarised): 34 s on 16 vCPUs (AMD EPYC)."]}}